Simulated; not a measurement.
{"formula": "HfSnBr6", "space_group": "P-31c", "property": "refractive index and optical absorption", "method": {"name": "r²SCAN+rVV10 by independent particles, moved to HSE06's gap, without excitons, local fields, phonons or spin–orbit coupling", "program": "dft", "known_error": "In our tests on 54 crystals with direct gaps over 1.2 eV, it missed the refractive index measured below the gap by 3% on average, while Abbe numbers were about a quarter too high, and absorption near the edge was often only half the measured."}, "notes": ["Local fields would lower the index and the absorption most for light polarised perpendicular to its layers. In our tests on four layered semiconductors, that index less the one within the layers was 0.2 to 0.6 too high, so a large birefringence may be half the real one, and a small one many times too small or of the wrong sign.", "The onsets share the error of HSE06's gap. In our tests on 31 oxides and halides of Zn, Cd, Ga, In, Ge, Sn or Sb, HSE06's gap was nearly always narrower than the measured one, by 0.55 eV on average.", "Coordinates of k are in the reciprocal axes of the conventional cell.", "The remaining notes are on the crystal's structure and ground state.", "The gap of a halide in r²SCAN+rVV10 is typically 25 to 35% too narrow, by our tests.", "With spin–orbit coupling a gap in r²SCAN+rVV10 is usually too narrow, so it needn't be nearer the real one than the gap without."], "caution": "Some of these results are doubtful; see the notes after them.", "structure": {"cell": {"a": 7.094, "c": 12.248}, "sites": [["Hf", "2c", "1/3", "2/3", 0.25], ["Sn", "2a", 0, 0, 0.25], ["Br", "12i", 0.0317, 0.3686, 0.1255]], "relaxed_in": "r²SCAN+rVV10", "starting_structure": "a guess, made by putting other elements into another crystal's structure, and relaxing or resizing it with learned potentials"}, "values": {"refractive_index_at_long_wavelengths": 2.15, "electronic_permittivity": 4.61, "refractive_index_at_589_nm": 2.28, "refractive_index_at_589_nm_by_polarisation": {"across c": 2.34, "along c": 2.14}, "birefringence_at_long_wavelengths": 0.142, "birefringence_at_589_nm": 0.206, "abbe_number": 11, "onset_of_direct_absorption_at_1_per_μm_eV": 3.48, "onset_above_band_gap_eV": 0.04, "onset_of_direct_absorption_at_10_per_μm_eV": 3.48, "direct_absorption_at_589_nm_per_μm": 0, "efficiency_of_an_ideal_solar_cell_0.5_μm_thick_by_direct_absorption_percent": 1.4}, "ground_state": {"method": "r²SCAN+rVV10", "program": "dft", "energy_above_hull_meV_per_atom": 0, "magnetic_order": "none"}, "notes_on_the_results": {"notes": ["Every transition is moved up by 0.63 eV, which makes the least direct gap 3.48 eV, as in HSE06. The band gap in HSE06 is 3.44 eV, and without phonons nothing is absorbed between the two.", "The transition across r²SCAN+rVV10's least direct gap, at a point near k = (0.17, 0.11, 0.25), is allowed: its Kane energy 2|p|²/m is 1.22 eV, as a mean over polarisations (1.8 across c and 0.02 along c). That is summed over the 2 transitions within about 0.03 eV of the lowest.", "The polarisations' onsets lie close together: their spread, from where one reaches 1 per μm to where all do, is 0.06 eV.", "Up to 10 eV, the mean ε₂, smoothed by 0.1 eV, has peaks of 7.5 at 3.7 eV, 6.1 at 4.8 eV, 4.9 at 6.2 eV and 5.8 at 7.3 eV.", "Spin–orbit coupling, which is left out, narrows the least direct gap by 0.11 eV, and may move the onsets by as much."]}, "run_times": {"this_property": ["HSE06 single point with band energies (16 atoms, 32 k-points, bands at 4 k-points): 34 s on 16 vCPUs (AMD EPYC).", "r²SCAN+rVV10 single point with independent-particle optics (16 atoms, 48 k-points, 184 bands, k·p interpolation between the k-points): 51 s on 4 vCPUs (AMD EPYC).", "r²SCAN+rVV10 single point with independent-particle optics (16 atoms, 48 k-points, 1 k-point for the optics, 48 empty bands): 27 s on 4 vCPUs (AMD EPYC).", "Together these used 14 vCPU-minutes."]}}